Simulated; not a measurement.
{"formula": "YInTeS", "space_group": "R3m", "property": "effective masses", "method": {"name": "r²SCAN+rVV10 without spin–orbit coupling or phonons, as the bare bands' conductivity masses, averaged over each edge's carriers at 300 K", "program": "The DFT code and BoltzTraP2 26.3.1", "known_error": "In our tests against HSE06 with spin–orbit coupling, r²SCAN's mean masses were 8% off for the electrons of 12 semiconductors and 13% off for the holes of nine, which were mostly too light."}, "notes": ["A carrier's mass is the harmonic mean over directions.", "The distance to the next band is the least at one k-point, among the states within 0.1 eV of the edge.", "Spin–orbit coupling on its heavy atoms can change the masses markedly.", "Coordinates of k are in the reciprocal axes of the conventional cell.", "The remaining notes are on the crystal's structure and ground state.", "Without spin–orbit coupling, a narrow gap in r²SCAN+rVV10 of a compound of Sb, Te, Hg or Tl can be too wide as well as too narrow."], "structure": {"cell": {"a": 4.193, "c": 23.434}, "sites": [["Y", "3a", 0, 0, 0], ["In", "3a", 0, 0, 0.1602], ["Te", "3a", 0, 0, 0.5811], ["S", "3a", 0, 0, 0.3842]], "relaxed_in": "r²SCAN+rVV10", "starting_structure": "a calculated one from the Alexandria database"}, "values": {"electron_mass_mₑ": 1.1, "electron_masses_by_direction_mₑ": {"in the ab plane": 1.2, "along c": 0.98}, "electron_density_of_states_mass_mₑ": 5.8, "effective_density_of_conduction_states_at_300_K_per_cm3": 3.5e+20, "conduction_bottom_at": "near k = (0.14, 0.43, 1)", "distance_to_the_next_conduction_band_eV": 0.17, "hole_mass_mₑ": 0.3, "hole_masses_by_direction_mₑ": {"in the ab plane": 0.47, "along c": 0.17}, "hole_density_of_states_mass_mₑ": 0.33, "effective_density_of_valence_states_at_300_K_per_cm3": 4.7e+18, "valence_top_at": "zone-boundary point k = (0, 0, 1.5)", "distance_to_the_next_valence_band_eV": 0.93}, "ground_state": {"method": "r²SCAN+rVV10", "program": "dft", "energy_above_hull_meV_per_atom": 113, "magnetic_order": "none"}, "run_times": {"this_property": ["r²SCAN+rVV10 single point with band energies, 7 runs (4 atoms, 100 k-points): from 4 s (bands at 1 k-point) to 20 s (bands at 320 k-points) on 4 vCPUs (AMD EPYC), summing to 98 s.", "BoltzTraP2, band interpolation and Boltzmann transport (4 atoms, 3 bands, 684 irreducible k-points): 45 s on 4 vCPUs (AMD EPYC).", "Together these used 9.5 vCPU-minutes."]}}